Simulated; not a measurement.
{"formula": "Na2LiIrH6", "space_group": "P-3m1", "property": "refractive index and optical absorption", "method": {"name": "r²SCAN with spin–orbit coupling, by independent particles, with the shift that would give HSE06's gap without the coupling, and without excitons, local fields or phonons", "program": "dft", "known_error": "In our tests it missed 15 measured gaps of compounds of Tl, Pb or Bi by 0.4 eV on average, mostly too low, and eight refractive indices were 4% too high."}, "notes": ["Each transition is smeared by 0.1 eV, which limits how well an onset is placed.", "If this gap lies between the filled and the empty d levels of Ir, excitations within that shell can absorb light far below it.", "The onsets share the error of HSE06's gap. In our tests on nine compounds of Pd, Pt or Ir without moments, none an oxide, fluoride or chloride, HSE06 missed the measured gap by 0.3 eV on average, either way.", "The remaining notes are on the crystal's structure and ground state.", "The gap in r²SCAN is typically 20 to 30% too narrow, by our tests.", "With spin–orbit coupling a gap in r²SCAN is usually too narrow, so it needn't be nearer the real one than the gap without."], "values": {"refractive_index_at_long_wavelengths": 1.76, "electronic_permittivity": 3.08, "refractive_index_at_589_nm": 1.79, "refractive_index_at_589_nm_by_polarisation": {"across c": 1.78, "along c": 1.82}, "birefringence_at_long_wavelengths": 0.044, "birefringence_at_589_nm": 0.049, "abbe_number": 30, "onset_of_direct_absorption_at_1_per_μm_eV": 4.95, "onset_above_band_gap_eV": 0.64, "onset_of_direct_absorption_at_10_per_μm_eV": 5.95, "direct_absorption_at_589_nm_per_μm": 0, "efficiency_of_an_ideal_solar_cell_0.5_μm_thick_by_direct_absorption_percent": 0.0}, "structure": {"cell": {"a": 5.199, "c": 4.993}, "sites": [["Na", "2d", "1/3", "2/3", 0.357], ["Li", "1a", 0, 0, 0], ["Ir", "1b", 0, 0, 0.5], ["H", "6i", 0.1496, 0.8504, 0.6986]], "relaxed_in": "r²SCAN", "starting_structure": "a calculated one from the Alexandria database"}, "ground_state": {"method": "r²SCAN", "program": "dft", "energy_above_hull_meV_per_atom": 0, "magnetic_order": "none"}, "notes_on_the_results": {"notes": ["Every transition is moved up by 0.97 eV, which without the coupling would make the least direct gap 4.63 eV, as in HSE06. The coupling narrows r²SCAN's least direct gap by 0.23 eV, to 3.43 eV, which the shift makes 4.40 eV. It narrows r²SCAN's band gap by 0.27 eV, and the same change turns the 4.58 eV in HSE06 into 4.31 eV.", "Direct absorption that is under 1 per μm, but can still matter in a thick piece, begins at the least direct gap of 4.40 eV.", "Some polarisation reaches 1 per μm at 4.72 eV, and at 5.05 eV all of them do, a spread of 0.33 eV. By axis, it is first reached at 5.05 eV across c and 4.72 eV along c.", "Up to 11 eV, the mean ε₂, smoothed by 0.1 eV, has peaks of 5.5 at 6.9 eV and 3.7 at 8.9 eV.", "Without the coupling, by the same functional and shift, absorption would reach 1 per μm at 4.99 eV, which is 0.41 eV above its band gap of 4.58 eV; the index at 589 nm would be 1.79; the Abbe number would be 29.8; a film's efficiency would be 0.0%."]}, "run_times": {"this_property": ["r²SCAN single point (10 atoms, 5×5×5 k-mesh): 7 s on 4 vCPUs (Intel Xeon).", "HSE06 single point (10 atoms, 48 k-points): 6 s on 16 vCPUs (Intel Xeon).", "r²SCAN+SOC single point with band energies (10 atoms, 5×5×5 k-mesh, with a search for the band edges over many further k-points): 6 s on 16 vCPUs (Intel Xeon).", "r²SCAN+SOC single point with independent-particle optics (10 atoms, 243 k-points, 30,375-point k-mesh for the optics, 110 bands): 7.3 min on 16 vCPUs (Intel Xeon).", "r²SCAN single point with independent-particle optics (10 atoms, 243 k-points, 30,375-point k-mesh for the optics, 55 bands): 1.8 min on 16 vCPUs (Intel Xeon).", "r²SCAN single point with independent-particle optics (10 atoms, 162 k-points, 55 bands, k·p interpolation between the k-points): 19 s on 4 vCPUs (Intel Xeon).", "Together these used 2.5 vCPU-hours."]}}